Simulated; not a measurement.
{"step": "HCHO* → HCO* + H*", "face": "NiSi₂(111)", "about": "Part of a network of reactions for the thermal atomic layer deposition of NiSi2 on itself. The slab was cut from the crystal at rev-vdW-DF2's lattice (a = 5.437 Å), and is 10.9 Å thick, with its lowest 50% of atoms held and Si outermost. In rev-vdW-DF2 it had the lowest surface energy of 18 endings of 9 low-index faces that aren't polar, each in its smallest cell, at chemical potentials midway between those of the film's equilibria with its two neighbouring solids. In rev-vdW-DF2's tests of this slab with Cl, CO and an adatom, a finer k-mesh than the energies' moved an energy of adsorption by up to 0.02 eV (2.5%), a wider cell (where the site was the same) by 0.009 eV (1.1%), and more held layers by 0.01 eV (1.2%), where the percentages are of those energies' mean size.", "method": "Plane-wave PAW DFT in our DFT code. rev-vdW-DF2 made the structures and vibrations, from starts that learned potentials proposed, and r²SCAN+rVV10, optB88-vdW and RPBE are single points on those structures. optB88-vdW is close kin to rev-vdW-DF2, so their agreement shows little, and RPBE has no dispersion, so it binds large fragments too weakly. A star marks what is adsorbed. Each fragment is alone in its cell on a clean face, where a film that grows is crowded and rough. Energies are electronic, with no zero-point energy unless they say so. The slab is Ni36Si72, with its lowest 54 atoms held, in a cell of 1.15 nm² by 27.5 Å, with a dipole correction. Its k-mesh is 2×2 shifted for structures and 3×3 shifted for energies, which are extrapolated from a Gaussian smearing of 0.2 eV. Each energy had a search for lower electronic states. rev-vdW-DF2's also tested for a magnet, and the other methods have spin only where it found one. Wavenumbers are with the slab held still, so by the reduced mass the stretch of a bond to one of its atoms is too low, by up to about half where that atom is much the lighter. Reactants and products are each at their lowest found, and apart, from runs that aren't among those timed here. Free molecules and solids were relaxed in rev-vdW-DF2 too, in cells and meshes of their own, and each method has one cutoff for them and the slab. Atoms count as bonded within 1.22 times the sum of their covalent radii plus 0.1 Å, and hollows of different stacking aren't told apart.", "search": "The learned potential PET-MAD began 18 scans and 40 guesses with the bonds half made, and refined the lowest, which it also tried at 24 other places. Another learned potential climbed from 32 copies of the lowest tops. DFT tried 2 of the lowest paths, and a lower one may exist. Moves between sites and conformers are taken to be faster than the step. One calculator jumped between all these structures, which is the likely cause of any warning on its trajectory's energy.", "known_errors": ["Against 15 barriers of small molecules on Ru, Rh, Ir and NiAl, derived from measurements (three are those of functionals that match molecular beams, one of them RPBE), the mean absolute error was 0.41 eV (46% of the mean size) in rev-vdW-DF2, 0.50 (55%) in r²SCAN+rVV10, 0.35 (39%) in optB88-vdW and 0.16 (18%) in RPBE. On average rev-vdW-DF2 put the 7 from the gas 0.56 eV (77%) too low, the 5 splittings on the surface 0.29 eV (31%) too low and the 3 recombinations 0.28 eV (22%) too high. In rev-vdW-DF2, 29 differences between them of over 0.2 eV (0.87 on average) were 58% off, and 86% had the right sign. So rev-vdW-DF2 missed our pass mark (0.2 eV and 25%, with differences under 50% off and 85% right in sign). RPBE met it. Trends between faces are barely tested. No measured case had a halogen, a precursor or a large ligand, or was on Mo or a silicide.", "A random 162 steps were searched again on PET-MAD alone, about three times as hard and from another seed. In rev-vdW-DF2 its top was over 0.1 eV lower (about 14% of a typical barrier) in 24, and that much higher in 11. Only 10 of the lower ones were converged saddles that lead to the products, and those were at most 0.5 eV lower.", "As a test of the program alone, VASP made r²SCAN+rVV10 single points on the same structures for 1099 steps of smaller fragments without spin. Its barriers differed from our DFT code's by a mean 0.004 eV (0.6% of their mean size), and by at most 0.03."], "outcome": "The top is a saddle that was converged on DFT's forces, with a negative curvature along its mode. DFT relaxations from its two sides gave the structures before and after it. Those could stop at 0.05 eV/Å, so either may be a shelf and no true minimum.", "top_above_the_reactants_eV": {"rev-vdW-DF2": 1.36, "r²SCAN+rVV10": 1.35, "optB88-vdW": 1.46, "RPBE": 1.44, "range": "0.11 eV, 8% of their mean size (0.11 eV without RPBE)"}, "top_above_the_free_molecule_eV": {"rev-vdW-DF2": -0.11, "r²SCAN+rVV10": -0.26, "optB88-vdW": -0.07, "RPBE": 0.54, "range": "0.80 eV, 327% of their mean size (0.19 eV without RPBE)", "signs": "differ, but only by RPBE's"}, "reaction_energy_eV": {"rev-vdW-DF2": 0.53, "r²SCAN+rVV10": 0.49, "optB88-vdW": 0.56, "RPBE": 0.6, "range": "0.11 eV, 20% of their mean size (0.07 eV without RPBE)", "signs": "agree"}, "rates": {"about": "By transition-state theory, at kT/h over the highest in free energy of the top and the two sides, with no tunnelling, diffusion or count of equivalent paths. Where two fragments meet, a constant is per site, and is to be multiplied by both coverages. The adsorbate's atoms vibrate harmonically on a rigid slab, with imaginary modes and those under 50 cm⁻¹ raised to that, which understates the entropy of what is loosely bound.", "°C": [200, 300, 400], "forward": {"rev-vdW-DF2_zero_point_change_to_the_top_eV": -0.15, "rev-vdW-DF2_prefactor_over_the_top_at_300_°C_per_s": "4.9e+12", "log10_rate_constant_per_s": {"rev-vdW-DF2": [-0.2, 2.1, 3.7], "r²SCAN+rVV10": [-0.2, 2.1, 3.7], "optB88-vdW": [-1.3, 1.2, 2.9], "RPBE": [-1.0, 1.4, 3.1], "range": [1.1, 0.9, 0.8], "range_without_RPBE": [1.1, 0.9, 0.8]}}, "backward": {"rev-vdW-DF2_zero_point_change_to_the_top_eV": -0.04, "rev-vdW-DF2_prefactor_over_the_top_at_300_°C_per_s": "1.0e+13", "log10_rate_constant_per_s": {"rev-vdW-DF2": [4.6, 6.1, 7.1], "r²SCAN+rVV10": [4.1, 5.7, 6.8], "optB88-vdW": [3.8, 5.5, 6.6], "RPBE": [4.5, 6.0, 7.1], "range": [0.8, 0.6, 0.5], "range_without_RPBE": [0.8, 0.6, 0.5]}}, "from_the_gas": {"about": "Of an ideal gas that is trapped at every collision, and then either leaves or takes this step, on 15 sites a nm².", "collisions_per_site_and_s_at_10_Pa": [15000.0, 13000.0, 12000.0], "log10_chance_per_collision": {"rev-vdW-DF2": [-2.7, -2.9, -3.0], "r²SCAN+rVV10": [-1.1, -1.6, -1.9], "optB88-vdW": [-3.1, -3.3, -3.3], "RPBE": [-9.6, -8.6, -7.9], "range": [8.5, 7.0, 6.0], "range_without_RPBE": [2.0, 1.7, 1.4]}}}, "in_rev-vdW-DF2": {"apart": {"HCHO*": "C to 1 Si; O to 1 Si", "HCO*": "C to 1 Ni and 1 Si; O to 1 Si", "H*": "H to 1 Si"}, "along_the_path": {"before": {"eV_against_the_top_on_the_structures_mesh": -0.72, "parting_C1–H2_Å": 1.1, "bonded": "C to 1 Ni and 1 Si; O to 1 Si"}, "top": {"eV_against_the_top_on_the_structures_mesh": 0.0, "parting_C1–H2_Å": 1.6, "bonded": "C to 1 Ni; H to 1 Si; O to 1 Si"}, "after": {"eV_against_the_top_on_the_structures_mesh": -0.94, "parting_C1–H2_Å": 2.87, "bonded": "C to 1 Ni and 1 Si; H to 1 Si; O to 1 Si"}}, "at_the_top": {"bonds_to_the_slab_Å": {"C1–Ni(s)": [1.97], "H2–Si(s)": [1.61], "O4–Si(s)": [1.77]}, "own_bonds_Å": {"C1–H3": 1.1, "C1–O4": 1.35}, "bader_charge_e": -1.26, "bader_charges_e": {"C1": 0.35, "H2": -0.4, "H3": 0.07, "O4": -1.28}, "work_function_eV": {"clean": 4.74, "with_it": 4.7}, "d_band_centre_of_the_bonded_atoms_when_clean_eV": -2.67, "largest_move_of_a_slab_atom_Å": 0.1, "wavenumbers_cm-1": "870i 144 242 353 444 564 715 982 1078 1232 1612 2926", "structure_Å": "C1 0.00 0.00 1.23; H2 0.13 1.57 1.50; H3 -0.76 0.01 2.03; O4 1.14 -0.64 1.58; Ni(s) -0.23 -0.04 -0.72; Si(s) -0.13 2.19 0.03; Si(s) 1.77 -1.14 0.02"}}, "notes": ["No barrier was sought between the gas and its adsorbed state."], "run_times": ["a search for a fragment's poses with the learned potential PET-MAD (112 atoms): 433 s on 16 vCPUs (AMD EPYC).", "a search for a step's saddles with the learned potential PET-MAD (112 atoms): 1,674 s on 16 vCPUs (AMD EPYC).", "rev-vdW-DF2 search for a saddle and its ends in our DFT code, with the learned potential PET-MAD choosing the steps (112 atoms): 910 s on 16 vCPUs (AMD EPYC).", "rev-vdW-DF2 relaxation of a slab in our DFT code (108 atoms): 33 s on 16 vCPUs (AMD EPYC).", "rev-vdW-DF2 single point on a slab in our DFT code, with a search for lower electronic states, 3 runs (108 to 112 atoms): 26 to 394 s each on 16 vCPUs (AMD EPYC).", "r²SCAN+rVV10 single point on a slab in our DFT code, with a search for lower electronic states, 2 runs (108 to 112 atoms): 128 to 277 s each on 16 vCPUs (AMD EPYC).", "optB88-vdW single point on a slab in our DFT code, with a search for lower electronic states, 2 runs (108 to 112 atoms): 47 to 87 s each on 16 vCPUs (AMD EPYC, Intel Xeon).", "RPBE single point on a slab in our DFT code, with a search for lower electronic states, 2 runs (108 to 112 atoms): 45 to 60 s each on 16 vCPUs (AMD EPYC).", "searches for saddles and their ends with a learned potential, and not DFT (112 atoms): 9 s on one shared H100.", "rev-vdW-DF2 force constants of an adsorbate by finite differences in our DFT code (112 atoms): 522 s on 16 vCPUs (AMD EPYC)."]}